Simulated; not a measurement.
{"formula": "YF3", "space_group": "P6_3/m", "property": "point defect", "of": {"defect": "O on F's site"}, "method": {"name": "DD-RSH-CAM supercell at one k-point, with the atoms held where r²SCAN left them after a search in PBEsol, and corrected for its size", "program": "VASP 6.6.1, with our DFT code for the band gap and the permittivities, and pydefect 0.10.1 for the correction", "known_error": "Four deep acceptors' levels were 0.4 to 1.2 eV deeper than measured."}, "notes": ["Charges from +3 to −1 were calculated, in a supercell of 72 atoms whose images lie 10.2 Å apart. There, at one mean-value k-point, away from Γ, VASP relaxed 16 defect structures with PBEsol, and then, with r²SCAN, the best at each charge that the defect held. A relaxation stops, often at its first step in the second functional, once it is predicted to gain under 4 meV more in the first or 8 meV in the second, and that gain is counted. One that runs out of steps may have up to 50 meV left. The size correction (after Kumagai and Oba) uses a static permittivity of 6.4 to 9.0 by axis.", "The remaining notes are on the crystal's structure and ground state.", "The gap of a halide in r²SCAN is typically 25 to 35% too narrow, by our tests."], "caution": "Some of these results are doubtful; see the notes after them.", "structure": {"cell": {"a": 5.872, "c": 3.576}, "sites": [["Y", "2c", "1/3", "2/3", 0.25], ["F", "6h", 0.4053, 0.0855, 0.25]], "relaxed_in": "r²SCAN", "starting_structure": "a calculated one from the Open Quantum Materials Database"}, "values": {"host_band_gap_eV": 14.29, "stable_charges": [3, 2, 1, 0, -1], "further_charges_may_be_stable": true, "transition_levels": [{"charges": "+3/+2", "above_valence_band_eV": 1.73, "below_conduction_band_eV": 12.56}, {"charges": "+2/+1", "above_valence_band_eV": 4.0, "below_conduction_band_eV": 10.29}, {"charges": "+1/0", "above_valence_band_eV": 4.17, "below_conduction_band_eV": 10.12}, {"charges": "0/-1", "above_valence_band_eV": 7.34, "below_conduction_band_eV": 6.94}]}, "ground_state": {"method": "r²SCAN", "program": "our DFT code", "energy_above_hull_meV_per_atom": 18, "magnetic_order": "none"}, "notes_on_the_results": {"notes": ["VASP then ran DD-RSH-CAM on five of the defect's structures and on the perfect cell, with the atoms held. Those are the states that were stable in r²SCAN or might become so, and the hybrid hasn't tested any other charge. The valence-band top is the perfect cell's highest level, moved by r²SCAN's step from its k-point to the true top, and the gap of 14.3 eV is DD-RSH-CAM's by our DFT code. DD-RSH-CAM's share of exact exchange falls from 100% at short range to 42% at long range, which is the inverse of the crystal's electronic permittivity, and is half way between at 0.3 Å.", "As the Fermi level rises through the gap, the defect's charge goes from +3 to +2, then +1, then 0, then −1. (+3/+2) lies 1.73 eV above the valence-band top and 12.56 eV below the conduction-band bottom. (+2/+1) lies 4.00 eV above the valence-band top and 10.29 eV below the conduction-band bottom. (+1/0) lies 4.17 eV above the valence-band top and 10.12 eV below the conduction-band bottom. (0/−1) lies 7.34 eV above the valence-band top and 6.94 eV below the conduction-band bottom.", "Counting from the valence-band top, the study from r²SCAN's energies, in HSE06's gap of 10.4 eV, has (+2/+1) at 1.31 eV; (+1/0) at 1.75 eV; (0/−1) at 4.18 eV. That puts (+2/+1) 9.12 eV, (+1/0) 8.68 eV and (0/−1) 6.25 eV below HSE06's conduction-band bottom.", "At a charge of −1, it has 3 Y at 2.13 to 2.17 Å and 4 F at 2.59 to 2.65 Å, where F had 3 Y at 2.28 to 2.33 Å and 4 F at 2.56 to 2.59 Å. At a charge of 0, with one unpaired electron and 92% of the atoms' spin on one O, it has 3 Y at 2.31 to 2.34 Å and 4 F at 2.52 to 2.64 Å, where F had 3 Y at 2.28 to 2.33 Å and 4 F at 2.56 to 2.59 Å. At a charge of +1, it has 3 F at 1.53 to 2.65 Å and 2 Y at 2.31 to 2.36 Å, where F had 3 Y at 2.28 to 2.33 Å and 4 F at 2.56 to 2.59 Å (of which 1 Y is now 2.76 Å away and 1 F is now 2.83 Å away), and lies 0.6 Å off the site. At a charge of +2, with one unpaired electron and 85% of the atoms' spin on one O, it has 3 F at 1.35 to 2.73 Å and 1 Y at 2.52 Å, where F had 3 Y at 2.28 to 2.33 Å and 4 F at 2.56 to 2.59 Å (of which 2 Y are now 2.57 to 3.80 Å away and 1 F is now 3.76 Å away), and lies 2.2 Å off the site, and one F atom has moved 1.4 Å away from the defect's site. At a charge of +3, it has 3 F at 1.45 to 2.62 Å, where F had 3 Y at 2.28 to 2.33 Å and 4 F at 2.56 to 2.59 Å (of which 3 Y are now 2.53 to 3.21 Å away and 1 F is now 3.74 Å away), and lies 1.4 Å off the site, and one Y atom has moved 1.3 Å away from the defect's site.", "At a charge of +3, DD-RSH-CAM leaves a force of 3.4 eV/Å, net of any in the perfect cell, on an atom, so that state might gain up to some tenths of an eV by relaxing.", "No charge more positive than +3 was calculated, though it may reach one, so a level may be missing. At a charge of +2 it has moved so far that it is really an interstitial beside a vacancy. Only the nearest neighbours are listed, so longer bonds may be left out.", "The charge +1 is stable by only 0.08 eV, which is within this method's error, so it may not be stable at all. In the study in r²SCAN, the last hole at a charge of +3, +2 and +1 is bound hardly more deeply, if at all, than one that traps itself in the perfect crystal, which gains 1.77 eV with its self-interaction avoided. So it may belong or pass to the host, and those charges may not be stable. In our tests on seven alkali halides, DD-RSH-CAM's gap was within 0.45 eV of the measured one in five, and 0.8 and 1.3 eV too wide in the two fluorides. So this gap may be too wide, and levels may lie nearer one edge or both than is given.", "The remaining notes are on the crystal's structure and ground state.", "The crystal lies 18 meV per atom above another structure of this formula, a measured one (COD 4124705) in space group Pnma."]}, "run_times": {"this_property": ["Our DFT code, r²SCAN DFPT permittivity and Born charges with their ground state (8 atoms, 112 k-points, further k-points of its own for the field's response): 10 s on 4 vCPUs (AMD EPYC).", "Our DFT code, RPA@r²SCAN dielectric matrix at one q-point with its ground state (8 atoms, 12 k-points, 959 empty bands, 150 eV screening cutoff): 11 s on 16 vCPUs (Intel Xeon).", "Our DFT code, DD-RSH-CAM single point (8 atoms, 96 k-points): 15 s on 16 vCPUs (Intel Xeon).", "Our DFT code, DD-RSH-CAM's screened stand-in single point with band energies (8 atoms, 96 k-points, bands at 1 k-point): 17 s on 16 vCPUs (AMD EPYC).", "Our DFT code, r²SCAN single point (8 atoms, 112 k-points): 5 s on 4 vCPUs (AMD EPYC).", "Our DFT code, HSE06 single point with band energies (8 atoms, 96 k-points, bands at 1 k-point): 14 s on 16 vCPUs (AMD EPYC).", "Our DFT code, r²SCAN single point with band energies (8 atoms, 200 k-points, bands at 4 k-points): 6 s on 4 vCPUs (AMD EPYC).", "Our DFT code, r²SCAN DFPT Γ-point phonons, permittivity and Born charges with their ground state (8 atoms, 112 k-points, further k-points of its own for the field's response): 13 s on 16 vCPUs (AMD EPYC).", "pydefect, finite-size charge corrections, 21 runs: 2 to 4 s each on 4 vCPUs, summing to 55 s.", "Its runs, timed or not, include those on the perfect crystal, and the semilocal search for the defect's structures."]}}